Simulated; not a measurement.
{"formula": "BaCeGeO5", "space_group": "C2/c", "property": "effective masses", "method": {"name": "r²SCAN without spin–orbit coupling or phonons, as the bare bands' conductivity masses, averaged over each edge's carriers at 300 K", "program": "The DFT code and BoltzTraP2 26.3.1"}, "notes": ["A carrier's mass is the harmonic mean over directions.", "The distance to the next band is the least at one k-point, among the states within 0.1 eV of the edge.", "Values are capped at 50 mₑ. A heavier mass is only rough, and the interpolation's noise can make it far too light.", "Coordinates of k are in the reciprocal axes of the conventional cell.", "The remaining notes are on the crystal's structure and ground state.", "The gap in r²SCAN is typically 20 to 30% too narrow, by our tests."], "caution": "Some of these results are doubtful; see the notes after them.", "values": {"electron_mass_mₑ": "over 50", "electron_masses_by_direction_mₑ": {"at 4° from c": "over 50", "at 4° from the normal to the bc plane": "over 50", "along b": "over 50"}, "electron_density_of_states_mass_mₑ": "over 50", "conduction_bottom_at": "zone-boundary point k = (0.5, 0.5, 0)", "distance_to_the_next_conduction_band_eV": 0.0, "hole_mass_mₑ": 2.2, "hole_masses_by_direction_mₑ": {"at 2° from c": 0.79, "along b": 20, "at 2° from the normal to the bc plane": 31}, "hole_density_of_states_mass_mₑ": 7.3, "effective_density_of_valence_states_at_300_K_per_cm3": 5e+20, "valence_top_at": "Γ", "distance_to_the_next_valence_band_eV": 0.2}, "structure": {"cell": {"a": 7.278, "b": 9.985, "c": 7.825, "beta": 111.59}, "sites": [["Ba", "4e", 0, 0.338, 0.25], ["Ce", "4a", 0, 0, 0], ["Ge", "4e", 0, 0.6838, 0.25], ["O", "4e", 0, 0.0786, 0.25], ["O", "8f", 0.1001, 0.2135, 0.6214], ["O", "8f", 0.1761, 0.4244, 0.905]], "relaxed_in": "r²SCAN", "starting_structure": "a calculated one from the Alexandria database"}, "ground_state": {"method": "r²SCAN", "program": "dft", "energy_above_hull_meV_per_atom": 62, "magnetic_order": "none"}, "notes_on_the_results": {"notes": ["The conduction band comes within 0.02 eV of its bottom at Γ too.", "Electrons, whose edge lies at the zone-boundary point k = (0.5, 0.5, 0): 250 mₑ at 4° from c, 1600 at 4° from the normal to the bc plane and 3300 along b, with a harmonic mean of 620. Their band comes within 0.02 eV of that edge at Γ, where the gap counts as direct. Their density-of-states mass, with all bands and valleys, is 52 mₑ. At the edge's own wavevector, the next band lies 0.03 eV higher. Among the states within 0.1 eV of the edge, that vertical distance falls to zero.", "The conduction band may be cerium's 4f, which r²SCAN misplaces."], "on_the_method": {"known_error": "We have no test on bands as narrow as its electrons', whose masses depend strongly on the functional, and whose real carriers often hop as small polarons."}}, "run_times": {"this_property": ["r²SCAN single point with band energies, 5 runs (16 atoms, 45 k-points): from 15 s (bands at 72 k-points) to 33 s (bands at 294 k-points) on 16 vCPUs (Intel Xeon), summing to 2.1 min.", "BoltzTraP2, band interpolation and Boltzmann transport (16 atoms, 16 bands, 599 irreducible k-points): 17 s on 4 vCPUs (Intel Xeon).", "Together these used 35 vCPU-minutes."]}}